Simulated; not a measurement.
{"formula": "RbLiUTe3", "space_group": "Cmcm", "property": "effective masses", "method": {"name": "r²SCAN+rVV10 without spin–orbit coupling or phonons, as the bare bands' conductivity masses, averaged over each edge's carriers at 300 K", "program": "The DFT code and BoltzTraP2 26.3.1"}, "notes": ["A carrier's mass is the harmonic mean over directions.", "The distance to the next band is the least at one k-point, among the states within 0.1 eV of the edge.", "The masses are averaged over magnetic domains.", "The moments are held in their order, which a real crystal may have lost at 300 K. Another order, even of nearly the same energy, can halve or double a heavy mass.", "In reality an actinide's 5f bands are much changed by spin–orbit coupling and by correlation, which are left out, so the figures for any edge that is made of them are only a rough guide.", "The remaining notes are on the crystal's structure and ground state.", "A partly filled 5f shell has several states in r²SCAN, and a calculation can end in one that is up to 0.1 eV per atom above the lowest, with another gap and another ranking of the magnetic orders.", "The ground state's moments on uranium are the spins alone, without the orbital moments that spin–orbit coupling brings. The real moments on uranium, and their order, may be quite different, or they may vanish.", "With moments on an open 5f shell, the gap in r²SCAN+rVV10 was typically one to two thirds of HSE06's in our tests, both without spin–orbit coupling, which may narrow them.", "With spin–orbit coupling a gap in r²SCAN+rVV10 is usually too narrow, so it needn't be nearer the real one than the gap without.", "r²SCAN+rVV10 can choose the wrong magnetic order, or give one to a crystal that really has none."], "caution": "Some of these results are doubtful; see the notes after them.", "structure": {"cell": {"a": 4.528, "b": 15.395, "c": 11.727}, "sites": [["Rb", "4c", 0, 0.255, 0.25], ["Li", "4c", 0, 0.5389, 0.25], ["U", "4a", 0, 0, 0], ["Te", "4c", 0, 0.9405, 0.25], ["Te", "8f", 0, 0.37, 0.5493]], "relaxed_in": "r²SCAN+rVV10", "starting_structure": "a calculated one from the Open Quantum Materials Database"}, "values": {"electron_mass_mₑ": 5.3, "electron_masses_by_direction_mₑ": {"along c": 3.6, "along a": 6.1, "along b": 8.0}, "electron_density_of_states_mass_mₑ": 6.5, "effective_density_of_conduction_states_at_300_K_per_cm3": 4.1e+20, "distance_to_the_next_conduction_band_of_its_spin_eV": 0.0, "hole_mass_mₑ": 1.9, "hole_masses_by_direction_mₑ": {"along a": 1.2, "along c": 1.7, "along b": 4.9}, "hole_density_of_states_mass_mₑ": 1.7, "effective_density_of_valence_states_at_300_K_per_cm3": 5.8e+19, "distance_to_the_next_valence_band_of_its_spin_eV": 0.01}, "ground_state": {"method": "r²SCAN+rVV10", "program": "dft", "energy_above_hull_meV_per_atom": 5, "magnetic_order": "antiferromagnetic"}, "notes_on_the_results": {"notes": ["The gap of these bands, 0.63 eV, is well under HSE06's, 1.80, so their edges may be other states than the real ones, or have other shapes.", "The magnetic cell is twice as large as the crystal's primitive cell. That folds the bands, so the next band can be the same one, brought from another wavevector.", "A check of the slopes at some points suggests that the interpolation makes the electrons about 8% too heavy.", "The remaining notes are on the crystal's structure and ground state.", "The ground state's band edges weren't searched for again with spin–orbit coupling, so its gap with that may be too wide."], "on_the_method": {"known_error": "We have no test on magnets or on bands as narrow as its electrons', whose masses depend strongly on the functional, and whose real carriers often hop as small polarons."}}, "run_times": {"this_property": ["r²SCAN+rVV10 single point with band energies, 6 runs (24 atoms, 48 k-points, spin-polarised): from 38 s (bands at 26 k-points) to 7.2 min (bands at 320 k-points) on 16 vCPUs, summing to 28 min.", "BoltzTraP2, band interpolation and Boltzmann transport (24 atoms, 16 bands, 666 irreducible k-points): 19 s on 4 vCPUs (AMD EPYC).", "Together these used 7.5 vCPU-hours."]}}